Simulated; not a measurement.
{"formula": "AgAu2Zn2", "space_group": "P4/mbm", "property": "relaxed structure and formation energy", "method": {"name": "r²SCAN", "program": "our DFT code", "known_error": "On alloys and other crystals with few anions or none in our tests, it missed measured formation enthalpies by 0.05 eV per atom and volumes by 1.5% on average. Its competing phases and elements may have used any of our builds. Put on one zero, their energies agreed within 0.13 meV per atom in nine of ten, but about one magnetic run in fifty ended in another state."}, "notes": ["A learned potential took the relaxation's first steps, and DFT finished it. No distortion of lower symmetry was looked for, except any that an order of spins or orbitals brings, so the crystal may be unstable against one.", "The values with spin–orbit coupling rest on a further run, with no atom moved. All the others leave it out. In our tests on six compounds, our DFT code and VASP differed by 0.01 eV per atom on average in the coupling's effect on the formation energy.", "The hull is built from a list of measured and predicted phases of these elements, in the same method. Most of those were relaxed by a learned potential and then loosely by DFT, which in a few left the potential's cell as it was.", "In our tests the cohesive energies of 22 transition metals missed by 0.4 eV per atom on average, and a compound carries its elements' errors in proportion.", "The states at the Fermi level are averaged over about 0.1 eV.", "The formation energy is relative to fcc Ag, fcc Au and hcp Zn."], "structure": {"cell": {"a": 7.492, "c": 2.957}, "sites": [["Ag", "2a", 0, 0, 0], ["Au", "4g", 0.1407, 0.6407, 0], ["Zn", "4h", 0.341, 0.841, 0.5]], "relaxed_in": "r²SCAN", "before_relaxation": {"source": "a calculated one from the Alexandria database", "space_group": "P4/mbm", "cell": {"a": 7.486, "c": 3.08}, "sites": [["Ag", "2a", 0, 0, 0], ["Au", "4g", 0.1397, 0.6397, 0], ["Zn", "4h", 0.3398, 0.8398, 0.5]]}}, "values": {"formation_energy_eV_per_atom": -0.164, "energy_above_hull_meV_per_atom": 30, "cohesive_energy_eV_per_atom": 2.7, "band_gap_eV": 0.0, "states_at_fermi_level_per_eV_per_atom": 0.26, "unenhanced_sommerfeld_coefficient_mJ_per_K2_per_mol_of_atoms": 0.6, "density_g_per_cm3": 12.66, "volume_Å3_per_atom": 16.6, "magnetic_order": "none", "formation_energy_with_spin_orbit_eV_per_atom": -0.174, "band_gap_with_spin_orbit_eV": 0.0, "states_at_fermi_level_with_spin_orbit_per_eV_per_atom": 0.26, "dimensions_of_bonding": 3, "is_polar": false, "nearest_neighbours_Å": {"Au–Zn": 2.59, "Ag–Au": 2.89}, "neighbours": {"Ag": "4 Au at 2.89 Å, 2 Ag at 2.96 Å and 8 Zn at 3.18 Å", "Au": "6 Zn (2 at 2.59 and 4 at 2.69 Å), 2 Ag at 2.89 Å and 3 Au (2 at 2.96 and 1 at 2.98 Å)", "Zn": "6 Au (2 at 2.59 and 4 at 2.69 Å), 2 Zn at 2.96 Å and 4 Ag at 3.18 Å"}, "lowest_mixture_of_other_formulas": [{"formula": "AgAuZn", "space_group": "P6_3/mmc", "share_of_atoms": 0.6, "formation_energy_eV_per_atom": -0.169, "structure_is_by_analogy": true}, {"formula": "AuZn", "space_group": "P2_13", "share_of_atoms": 0.4, "formation_energy_eV_per_atom": -0.232, "structure_is_by_analogy": true}], "energy_above_that_mixture_meV_per_atom": 30}, "notes_on_the_results": {"notes": ["The AuZn in the mixture lies 10 meV per atom below a measured form, which is in space group Pm-3m (COD 1510322).", "Another structure of this formula, one from Alexandria in space group C2/m, lies 4 meV per atom below the crystal, which counts as a tie, and its volume is about 4% smaller.", "No lower state came from starting with parallel spins."]}, "run_times": {"relaxation_and_ground_state": ["The learned potential PET-MAD, first guess at the structure, which DFT may not use (10 atoms): 14 s on 4 vCPUs (AMD EPYC).", "Our DFT code, r²SCAN single point, 5 runs (10 atoms): from 14 s (192 k-points, light settings) to 21 s (550 k-points) on 4 vCPUs (Intel Xeon), summing to 84 s.", "Our DFT code, r²SCAN relaxation (10 atoms, 224 k-points, 5 steps): 20 s on 4 vCPUs (Intel Xeon).", "Our DFT code, r²SCAN single point with band energies (10 atoms, 256 k-points, bands at 158 k-points): 9 s on 16 vCPUs (Intel Xeon).", "Our DFT code, r²SCAN single point with density of states (10 atoms, 108 k-points, 864-point k-mesh for the density of states): 35 s on 4 vCPUs (Intel Xeon).", "Our DFT code, r²SCAN+SOC single point with density of states (10 atoms, 108 k-points, 864-point k-mesh for the density of states): 26 s on 16 vCPUs (Intel Xeon).", "Together these used 20 vCPU-minutes."]}}